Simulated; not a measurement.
{"formula": "Ca2Au2Sn", "space_group": "P4/mbm", "property": "orbital make-up of the electronic states", "method": {"name": "r²SCAN, with Löwdin's projections of the states", "program": "our DFT code", "known_error": "In our tests on 61 crystals, our DFT code and VASP agreed within 0.05 eV on a centre and 1 point on a share nine times in ten, but another choice of orbitals often changes a share by 10 to 60% of itself, and typically moves a centre by 0.1 eV, or by 0.3 for an early metal's d and 0.7 for a metal's p."}, "notes": ["Our DFT code projects the states on free atoms' orbitals, made orthogonal by Löwdin's method, and our own script averages over energy, so counts and shares are approximate.", "A shell's centre is the mean energy of the middle 80% of its filled states, over all its element's atoms, and its marks are the means around their 10% and 90% points. Its count includes its share of the bonds, so a formally empty shell has one too.", "Energies are from the Fermi level, and states are counted down to −12 eV, or −17 for Sn 5s and Sn 5p. A shell may have gaps between its marks, so its centre is a mean and needn't be a level. Weight in a distant band can pull a mark far out, and the centre too.", "Densities of states are of both spins, and are converged to about 5%, except beside narrow peaks and in dips. Those at the Fermi level are averaged over about 0.1 eV, so beside a steep edge they take in its tail.", "The rest of the states lies in shells that aren't named, such as most elements' outer s, or in no orbital, as between the atoms. Most metals' empty p shells aren't projected on, so their neighbours' counts and shares take in part of that weight.", "The empty d shell of Ca is projected on for the shares, and not for the counts.", "The d shell of Ca is wide enough to take in part of the neighbours' states, so its weight at the Fermi level can be too high.", "These states are calculated without spin–orbit coupling, which would split Au 5d and Sn 5p."], "structure": {"cell": {"a": 7.864, "c": 3.913}, "sites": [["Ca", "4g", 0.1743, 0.6743, 0], ["Au", "4h", 0.3741, 0.8741, 0.5], ["Sn", "2b", 0, 0, 0.5]], "relaxed_in": "r²SCAN", "starting_structure": "a calculated one from the Alexandria database"}, "values": {"filled_shells": {"Au 5d": {"electrons_per_atom": 9.8, "centre_eV": -4.82, "lower_mark_eV": -5.6, "upper_mark_eV": -3.9}, "Sn 5s": {"electrons_per_atom": 1.8, "centre_eV": -7.07, "lower_mark_eV": -8.5, "upper_mark_eV": -2.8}, "Sn 5p": {"electrons_per_atom": 3.4, "centre_eV": -2.2, "lower_mark_eV": -5.2, "upper_mark_eV": -0.4}}, "states_at_the_fermi_level_per_eV_per_atom": 0.35, "mean_states_per_eV_per_atom_in_ranges_from_the_fermi_level": {"−1.5 to 0 eV": 0.4, "−0.3 to 0 eV": 0.4, "0 to 0.3 eV": 0.38, "0 to 1.5 eV": 0.44}, "shares_at_the_fermi_level_percent": {"Ca 3d": 31, "Sn 5p": 29, "Au 5d": 5, "Sn 5s": 2, "the rest": 34}, "states_at_the_fermi_level_per_eV_per_atom_of_its_element": {"Ca 3d": 0.27, "Au 5d": 0.04, "Sn 5s": 0.038, "Sn 5p": 0.51}}, "ground_state": {"method": "r²SCAN", "program": "our DFT code", "energy_above_hull_meV_per_atom": 46, "magnetic_order": "none"}, "notes_on_the_results": {"notes": ["Within 1.5 eV of the Fermi level the density of states, per eV and atom and averaged over about 0.1 eV, is highest (0.65) at +0.60 eV. Within 1.5 eV of the Fermi level it is lowest (0.29) at the lower end of that range."]}, "run_times": {"this_property": ["Our DFT code, r²SCAN single point with density of states, 2 runs (10 atoms, 225 k-points, 1,377-point k-mesh for the density of states): 12 to 29 s each on 16 vCPUs.", "Of these, the runs added for the analysis of the shells (methods run: r²SCAN) used 3.2 vCPU-minutes.", "Of these, the runs added for the analysis of the Fermi level (methods run: r²SCAN) used 7.7 vCPU-minutes.", "A calculation may also rest on runs that weren't added for it."]}}